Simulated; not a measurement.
{"formula": "YCuSe2", "space_group": "C2/m", "property": "point defect", "of": {"defect": "Se vacancy", "site": ["Se", "4i", 0.3805, 0, 0.7058]}, "method": {"name": "HSE06 supercell at one k-point, with the atoms held where r²SCAN left them after a search in PBEsol, and corrected for its size", "program": "VASP 6.6.1, with our DFT code for the band gap and the permittivities, and pydefect 0.10.1 for the correction", "known_error": "Seven anion vacancies' levels were 0.5 eV from measured ones on average."}, "notes": ["Only the nearest neighbours are listed, so longer bonds may be left out.", "The remaining notes are on the crystal's structure and ground state.", "r²SCAN puts Cu's and Ag's filled d levels too high, so such a compound's gap is typically 0.6 to 1.1 eV too narrow, and can close."], "caution": "Some of these results are doubtful; see the notes after them.", "structure": {"cell": {"a": 14.556, "b": 4.07, "c": 7.088, "beta": 117.98}, "sites": [["Y", "4i", 0.2496, 0, 0.255], ["Cu", "4i", 0.0642, 0, 0.4056], ["Se", "4i", 0.1267, 0, 0.7954], ["Se", "4i", 0.3805, 0, 0.7058]], "relaxed_in": "r²SCAN", "starting_structure": "a guess, made by putting other elements into another crystal's structure, and relaxing or resizing it with learned potentials"}, "values": {"host_band_gap_eV": 1.97, "stable_charges": [2, 0], "further_charges_may_be_stable": true, "transition_levels": [{"charges": "+2/0", "above_valence_band_eV": 0.81, "below_conduction_band_eV": 1.16}]}, "ground_state": {"method": "r²SCAN", "program": "our DFT code", "energy_above_hull_meV_per_atom": 3, "magnetic_order": "none"}, "notes_on_the_results": {"notes": ["Charges from +2 to 0 were calculated, in a supercell of 48 atoms whose images lie 9.6 Å apart. There, at one mean-value k-point, away from Γ, VASP relaxed seven defect structures with PBEsol, and then, with r²SCAN, the best at each charge that the defect held. A relaxation stops, often at its first step in the second functional, once it is predicted to gain under 4 meV more in the first or 8 meV in the second, and that gain is counted. One that runs out of steps may have up to 50 meV left. The size correction (after Kumagai and Oba) uses a static permittivity of 11.2 to 15.9 by axis. Of two sites it is on the one that is lowest at a charge of +2, by 0.17 eV in PBEsol. Its other charges were started only there, and on another site its levels may differ.", "VASP then ran HSE06 on three of the defect's structures and on the perfect cell, with the atoms held. Those are the states that were stable in r²SCAN or might become so, and the hybrid hasn't tested any other charge. The valence-band top is the perfect cell's highest level, moved by r²SCAN's step from its k-point to the true top, and the gap of 2.0 eV is HSE06's by our DFT code.", "As the Fermi level rises through the gap, the defect's charge goes from +2 to 0. (+2/0) lies 0.81 eV above the valence-band top and 1.16 eV below the conduction-band bottom. It takes more than one electron at once (negative U), and there the charge +1 lies 0.11 eV higher. No negative state was found to be stable in the gap.", "Counting from the valence-band top, the study from r²SCAN's energies, in the same gap, has (+2/0) at 0.79 eV.", "At a charge of +2, its 2 nearest Cu (at first 2.45 Å away) move about 0.75 Å outwards, and its 3 nearest Y (at first 2.85 to 2.88 Å away) move about 0.3 Å outwards. At a charge of 0, one Cu atom nearby moves 1.0 Å towards the site, and then has 2 Cu at 2.45 to 3.09 Å, 2 Se at 2.60 to 2.74 Å and 2 Y at 2.96 to 3.27 Å, while one other Cu atom moves 0.7 Å towards the site.", "No run was made at a negative charge, since the search stops where PBEsol shows no level of the defect's own for more electrons, so such a state isn't ruled out."]}, "run_times": {"this_property": ["Our DFT code, r²SCAN single point (8 atoms, 48 k-points): 8 s on 4 vCPUs (Intel Xeon).", "Our DFT code, HSE06 single point with band energies (8 atoms, 108 k-points, bands at 2 k-points): 66 s on 16 vCPUs (AMD EPYC).", "Our DFT code, r²SCAN single point with band energies (8 atoms, 108 k-points, bands at 4 k-points): 11 s on 4 vCPUs (Intel Xeon).", "Our DFT code, r²SCAN DFPT Γ-point phonons, permittivity and Born charges with their ground state (8 atoms, 135 k-points, further k-points of its own for the field's response): 59 s on 16 vCPUs (AMD EPYC).", "pydefect, finite-size charge corrections, 9 runs: 2 to 3 s each on 4 vCPUs (AMD EPYC), summing to 19 s.", "Its runs, timed or not, include those on the perfect crystal, and the semilocal search for the defect's structures."]}}